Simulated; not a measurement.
{"formula": "Zr3CoIn", "space_group": "C2/m", "property": "magnetic ground state among collinear orders", "method": {"name": "r²SCAN", "program": "dft", "known_error": "On metals of V to Ni other than oxides and halides in our tests, it told rightly whether a magnet has a net moment or is an antiferromagnet in 82 of 96, made strong magnets' net moments 14% too large on average, and gave moments to 13 of 22 that have no magnetic order. Its competing phases and elements may have used any of our builds. Put on one zero, their energies agreed within 0.13 meV per atom in nine of ten, but about one magnetic run in fifty ended in another state."}, "notes": ["The moments are spins alone, and a site's is that within a sphere whose radius is about 0.4 of its atom's shortest bond.", "A label such as Zr1 counts that element's sites, in the structure's order.", "r²SCAN puts the magnetic metals Cr, Fe and Co too low in energy beside many of their compounds, so one that has been made can seem unstable, most of all where that element is among its competing phases.", "Plain r²SCAN's moments in the antiferromagnetic metals that we tested were about right where the measured ones are large, but 1 to 2 μB too high where those are about 2 μB or less. Plain r²SCAN also gives moments, small or large, to many metals that have no magnetic order."], "caution": "Some of these results are doubtful; see the notes after them.", "structure": {"cell": {"a": 11.138, "b": 3.312, "c": 11.375, "beta": 103.15}, "sites": [["Zr", "4i", 0.006, 0, 0.3193], ["Zr", "4i", 0.2856, 0, 0.7574], ["Zr", "4i", 0.3826, 0, 0.0753], ["Co", "4i", 0.0854, 0, 0.094], ["In", "4i", 0.3503, 0, 0.4673]], "relaxed_in": "r²SCAN", "starting_structure": "a calculated one from the Alexandria database"}, "values": {"magnetic_order": "antiferromagnetic", "kind_of_order_is_decided_in_this_method": false, "net_moment_μB_per_formula_unit": 0.0, "site_moments_μB": {"Zr1": [0.05, -0.05], "Zr2": [0.06, -0.06], "Zr3": [0.03, -0.03], "Co": [1.01, -1.01]}, "list_of_orders": [{"order": "parallel spins", "energy_meV_per_magnetic_atom": 0}, {"order": "the ground state's order (spins opposed in none of the Co–Co pairs at 2.52 Å, none at 4.92 Å and all at 9.31 Å)", "energy_meV_per_magnetic_atom": 0.5}, {"order": "spins opposed in none of the Co–Co pairs at 2.52 Å, all at 4.92 Å and none at 9.31 Å", "energy_meV_per_magnetic_atom": 8.3}, {"order": "spins opposed in none of the Co–Co pairs at 2.52 Å, all at 4.92 Å and all at 9.31 Å", "energy_meV_per_magnetic_atom": 9.4}, {"order": "spins opposed in all of the Co–Co pairs at 2.52 Å, all at 4.92 Å and all at 9.31 Å", "energy_meV_per_magnetic_atom": 22}]}, "ground_state": {"method": "r²SCAN", "program": "dft", "energy_above_hull_meV_per_atom": 113}, "notes_on_the_results": {"notes": ["By their coarse meshes of k-points, the list's energies can be several meV off.", "The magnetic order is undecided, since the lowest states are too close to rank with confidence. One of them has a net moment of 0.9 μB per formula unit, and the values are for another. Spins are parallel out to 8.82 Å, and opposed in all of the Co–Co pairs at 9.28 Å and in none at 9.49 Å. The spins form (001) layers 2.1 to 9.0 Å apart, two up and two down.", "This is the lowest state found from 11 collinear starts. The list's distances and energies, per Co, are from rougher runs with fewer k-points, on the structure relaxed from parallel spins. With the two compared states relaxed and with the full k-points, this state lies 2.8 meV per Co below parallel spins. The list leaves out further states, from +25 up."]}}